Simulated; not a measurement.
{"fragment": "HN(CH3)2", "formula": "C2H7N", "face": "TiSi(210)", "about": "Part of a network of reactions for the thermal atomic layer deposition of TiSi on itself. The slab was cut from the crystal at rev-vdW-DF2's lattice (a = 6.520, b = 3.632, c = 4.994 Å), and is 8.2 Å thick, with its lowest 56% of atoms held and Si outermost. In rev-vdW-DF2 it had the lowest surface energy of 38 endings of 9 low-index faces that aren't polar, each in its smallest cell, at chemical potentials midway between those of the film's equilibria with its two neighbouring solids. In rev-vdW-DF2's tests of this slab with Cl, CO and an adatom, a finer k-mesh than the energies' moved an energy of adsorption by up to 0.005 eV (0.3%), a wider cell (where the site was the same) by 0.006 eV (0.4%), and more held layers by 0.03 eV (1.6%), where the percentages are of those energies' mean size.", "method": "Plane-wave PAW DFT. rev-vdW-DF2 made the structures and vibrations, from starts that learned potentials proposed, and r²SCAN+rVV10, optB88-vdW and RPBE are single points on those structures. optB88-vdW is close kin to rev-vdW-DF2, so their agreement shows little, and RPBE has no dispersion, so it binds large fragments too weakly. A star marks what is adsorbed. Each fragment is alone in its cell on a clean face, where a film that grows is crowded and rough. Energies are electronic, with no zero-point energy unless they say so. The slab is Ti32Si32, with its lowest 36 atoms held, in a cell of 0.97 nm² by 25 Å, with a dipole correction. Its k-mesh is 2×2 shifted for structures and 3×3 shifted for energies, which are extrapolated from a Gaussian smearing of 0.2 eV. Each energy had a search for lower electronic states. rev-vdW-DF2's also tested for a magnet, and the other methods have spin only where it found one. Free molecules and solids were relaxed in rev-vdW-DF2 too, in cells and meshes of their own, and each method has one cutoff for them and the slab. Atoms count as bonded within 1.22 times the sum of their covalent radii plus 0.1 Å, and hollows of different stacking aren't told apart. Wavenumbers are with the slab held still, so by the reduced mass the stretch of a bond to one of its atoms is too low, by up to about half where that atom is much the lighter.", "search": "The learned potential PET-MAD relaxed 112 starts, which were made by docking it at random sites. It then tried 64 changes to the lowest. Another learned potential relaxed 144 more starts. DFT relaxed 3 of the proposed structures.", "known_errors": ["Against 9 binding energies of H, O and small molecules on Ru, Rh and Ir, derived from measurements, the mean absolute error was 0.33 eV (29% of the mean size) in rev-vdW-DF2, 0.49 (43%) in r²SCAN+rVV10, 0.33 (29%) in optB88-vdW and 0.29 (25%) in RPBE. In rev-vdW-DF2, all of them were too strong. RPBE's error is mostly that of NH₃ and two alkanes, which it binds too weakly or not at all. In rev-vdW-DF2, 7 differences between them of over 0.2 eV (0.61 on average) were 25% off, and 100% had the right sign. So rev-vdW-DF2 missed our pass mark (0.2 eV and 25%, with differences under 50% off and 85% right in sign). Trends between faces are barely tested. No measured case had a halogen, a precursor or a large ligand, or was on Mo or a compound.", "A random 75 early fragments were searched again, about three times as hard and from another seed. In rev-vdW-DF2 that found a state over 0.1 eV lower (3% of a mean formation energy) in 6 of them, by at most 0.8 eV. The larger ones among them had had about 50 to 65 starts on PET-MAD, where later ones have 112."], "adsorption_energy_eV": {"reaction": "HN(CH3)2(g) → HN(CH3)2*", "rev-vdW-DF2": -1.41, "r²SCAN+rVV10": -1.5, "optB88-vdW": -1.47, "RPBE": -0.64, "range": "0.86 eV, 69% of their mean size (0.09 eV without RPBE)", "signs": "agree"}, "formation_energy_eV": {"reaction": "2 CH4(g) + NH3(g) → HN(CH3)2* + 2 H2(g)", "rev-vdW-DF2": 0.48, "r²SCAN+rVV10": 0.61, "optB88-vdW": 0.41, "RPBE": 1.55, "range": "1.14 eV, 150% of their mean size (0.20 eV without RPBE)", "signs": "agree"}, "desorption": {"about": "Whole, by detailed balance with an ideal gas, assuming that every collision sticks with no barrier, on 15 sites a nm². It may react sooner. The adsorbate's atoms vibrate harmonically on a rigid slab, with imaginary modes and those under 50 cm⁻¹ raised to that, which understates the entropy of what is loosely bound.", "°C": [200, 300, 400], "rev-vdW-DF2_zero_point_change_on_adsorbing_eV": 0.07, "free_energy_of_adsorption_at_10_Pa_eV": {"rev-vdW-DF2": [-0.11, 0.15, 0.4], "r²SCAN+rVV10": [-0.19, 0.06, 0.31], "optB88-vdW": [-0.16, 0.09, 0.35], "RPBE": [0.67, 0.92, 1.17]}, "log10_rate_constant_per_s": {"rev-vdW-DF2": [3.0, 5.3, 7.0], "r²SCAN+rVV10": [2.0, 4.6, 6.3], "optB88-vdW": [2.4, 4.9, 6.6], "RPBE": [11.2, 12.1, 12.8], "range": [9.2, 7.5, 6.5], "range_without_RPBE": [1.0, 0.7, 0.7]}}, "in_rev-vdW-DF2": {"bonded": "N to 1 Ti", "bonds_to_the_slab_Å": {"N5–Ti(s)": [2.29]}, "own_bonds_Å": {"C1–N5": 1.48, "N5–C7": 1.48}, "bader_charge_e": -0.0, "bader_charges_e": {"C1": 0.29, "N5": -1.03, "C7": 0.29}, "work_function_eV": {"clean": 4.59, "with_it": 3.71}, "d_band_centre_of_the_bonded_atoms_when_clean_eV": 0.99, "largest_move_of_a_slab_atom_Å": 0.19, "wavenumbers_cm-1": "66 71 86 181 202 233 239 343 431 867 948 994 1040 1096 1182 1222 1383 1392 1411 1430 1439 1447 1449 2912 2916 2995 2997 3032 3032 3318", "poses_and_their_eV_above_it_on_the_structures_mesh": [["N to 1 Ti", 0.0], ["N to 1 Ti", 0.02]], "structure_Å": "C1 0.00 0.00 2.78; H2 -0.14 -0.20 3.86; H3 -0.91 0.46 2.37; H4 0.83 0.70 2.65; N5 0.31 -1.25 2.04; H6 -0.52 -1.85 2.10; C7 1.44 -1.96 2.68; H8 1.24 -2.12 3.76; H9 2.35 -1.36 2.57; H10 1.59 -2.92 2.19; Ti(s) 0.35 -1.00 -0.23"}, "run_times": ["a search for a fragment's poses with the learned potential PET-MAD (74 atoms): 591 s on 16 vCPUs (Intel Xeon).", "relaxations with a learned potential, and not DFT (74 atoms): 24 s on one shared H100.", "rev-vdW-DF2 relaxation of a slab, 4 runs (64 to 74 atoms): 52 to 83 s each on 16 vCPUs (AMD EPYC, Intel Xeon).", "rev-vdW-DF2 single point on a slab, with a search for lower electronic states, 3 runs (64 to 74 atoms): 60 to 227 s each on 16 vCPUs (AMD EPYC, Intel Xeon).", "r²SCAN+rVV10 single point on a slab, with a search for lower electronic states, 2 runs (64 to 74 atoms): 201 to 346 s each on 16 vCPUs (AMD EPYC, Intel Xeon).", "optB88-vdW single point on a slab, with a search for lower electronic states, 2 runs (64 to 74 atoms): 57 to 72 s each on 16 vCPUs (Intel Xeon).", "RPBE single point on a slab, with a search for lower electronic states, 2 runs (64 to 74 atoms): 32 to 44 s each on 16 vCPUs (AMD EPYC, Intel Xeon).", "rev-vdW-DF2 force constants of an adsorbate by finite differences in the DFT code, 2 runs (74 atoms): 427 to 474 s each on 16 vCPUs (Intel Xeon)."]}